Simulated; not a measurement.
{"series": "Capture at the (-1/-2) level of N_C in diamond, alone and with a neighbouring defect", "what_changes": "the neighbour", "about": "These values are gathered from the members' own records, and the series may have further members that aren't given here. A pair of members is compared in the methods that have both. The methods disagree on it if two put it in opposite orders, each by more than any stated margin, and it's otherwise too close to tell if one is within that margin. Signs are counted likewise. A percentage is null where the mean size is within the margin. Agreement between methods doesn't show that they're right.", "quantities": [{"quantity": "the level above the valence band, in eV", "methods_and_checks": ["DFT, in supercells of 120 to 224 sites, with the screened hybrid HSE06, r²SCAN with 1/ε∞ of exact exchange (DD-r²SCAN), the middle-range hybrid HISS and plain r²SCAN. Each has its own band edges and its own curves, along the line between the two charges' minima. A small v is a vacancy. HSE06's levels passed their lab check, missing 55 measured ones, mostly in Si, Ge and GaN, by 0.13 eV on average (10% of the gap), while HISS's and r²SCAN's failed it. HSE06's differences within a host missed by 0.14 eV, nearly their own mean size, its only three in oxides were about 0.4 eV too shallow, and no gate oxide or silicon nitride was checked."], "members": [{"member": "N_C–v_C", "HSE06": 4.89, "DD-r²SCAN": 5.08, "HISS": 5.41, "r²SCAN": 4.31}, {"member": "Al_C–N_C", "note": "It's outside the gap in r²SCAN.", "HSE06": 5.17, "DD-r²SCAN": 5.37, "HISS": 5.68, "r²SCAN": 4.62}], "agreement": {"margin": 0.03, "all methods": {"on_each_member's_sign": {"agree": 2, "disagree": 0}, "on_each_pair's_order": {"agree": 1, "disagree": 0}}, "DD-r²SCAN against HSE06": {"on_each_member's_sign": {"agree": 2, "disagree": 0}, "on_each_pair's_order": {"agree": 1, "disagree": 0}, "mean_difference": 0.195, "mean_absolute_difference_as_percent_of_the_mean_size": 3.9, "mean_absolute_difference_in_changes_between_members_as_percent_of_their_mean_size": 3.6}, "HISS against HSE06": {"on_each_member's_sign": {"agree": 2, "disagree": 0}, "on_each_pair's_order": {"agree": 1, "disagree": 0}, "mean_difference": 0.515, "mean_absolute_difference_as_percent_of_the_mean_size": 10.2, "mean_absolute_difference_in_changes_between_members_as_percent_of_their_mean_size": 3.6}, "r²SCAN against HSE06": {"on_each_member's_sign": {"agree": 2, "disagree": 0}, "on_each_pair's_order": {"agree": 1, "disagree": 0}, "mean_difference": -0.565, "mean_absolute_difference_as_percent_of_the_mean_size": 11.2, "mean_absolute_difference_in_changes_between_members_as_percent_of_their_mean_size": 10.7}}}, {"quantity": "the mean of the two charges' relaxation energies, in eV", "methods_and_checks": ["DFT, in supercells of 120 to 224 sites, with the screened hybrid HSE06, r²SCAN with 1/ε∞ of exact exchange (DD-r²SCAN), the middle-range hybrid HISS and plain r²SCAN. Each has its own band edges and its own curves, along the line between the two charges' minima. A small v is a vacancy. These missed their lab check: 20 in HSE06, mostly in GaN, were too large by 0.17 eV on average (53% of their mean), as an offset and not a factor, though changes within a host were good to 28%."], "members": [{"member": "N_C–v_C", "note": "r²SCAN's rests on an extended curve.", "HSE06": 0.11, "DD-r²SCAN": 0.11, "HISS": 0.11}, {"member": "Al_C–N_C", "HSE06": 0.63, "DD-r²SCAN": 0.64, "HISS": 0.72, "r²SCAN": 0.52}]}, {"quantity": "the classical barrier to capturing an electron, in eV, where the level is in the gap and the curves give one under 2.5", "methods_and_checks": ["DFT, in supercells of 120 to 224 sites, with the screened hybrid HSE06, r²SCAN with 1/ε∞ of exact exchange (DD-r²SCAN), the middle-range hybrid HISS and plain r²SCAN. Each has its own band edges and its own curves, along the line between the two charges' minima. A small v is a vacancy. These missed their lab check: half of 16 in HSE06 were 0.12 to 2.3 eV where the measured activation energy is under 0.09, so a high one doesn't show that the real capture is slow."], "members": [{"member": "N_C–v_C", "note": "HSE06's, DD-r²SCAN's and HISS's rest on an extended curve.", "r²SCAN": 0.01}, {"member": "Al_C–N_C", "DD-r²SCAN": 0.06, "HISS": 0.04}]}]}